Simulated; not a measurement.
{"formula": "VNiB3", "space_group": "Cmcm", "property": "magnetocrystalline anisotropy and orbital moments", "method": {"name": "r²SCAN with spin–orbit coupling, in the projected form, by second variation, summed by tetrahedra", "program": "dft", "known_error": "On 20 ferromagnetic metals in our tests, given their measured structures and orders, it had the measured easy direction for 16 and the anisotropy constant within a factor of two for 10, but another order can reverse its sign. r²SCAN has no unique form for spins that can tilt. On 60 random magnets with small cells, in the DFT code but with smearing, older PAW data and coarser k-meshes, the spin–orbit part in its multicollinear form, which we trust less, differed from the projected form's by a median of 21%, and had the other sign for 6. In the projected form, second variation came within 10% of self-consistent runs for 56 of the 58 of those that had both."}, "notes": ["The anisotropy is for 0 K, and includes the dipolar energy. We haven't tested the orbital moments against measurements."], "caution": "The crystal's structure or ground state is in some doubt; see the notes after the results.", "values": {"anisotropy_constant_MJ_per_m3": 0.0049, "anisotropy_energy_meV_per_magnetic_atom": 0.0012, "hard_axis": "c", "direction_is_clear_of_the_k_point_error": false, "orbital_moments_μB": {"spins along a": {"V": -0.003, "Ni": 0.006}, "spins along b": {"V": 0.0, "Ni": 0.003}}}, "structure": {"cell": {"a": 3.006, "b": 17.572, "c": 2.966}, "sites": [["V", "4c", 0, 0.0724, 0.25], ["Ni", "4c", 0, 0.7939, 0.25], ["B", "4c", 0, 0.3769, 0.25], ["B", "4c", 0, 0.4753, 0.25], ["B", "4c", 0, 0.6752, 0.25]], "relaxed_in": "r²SCAN", "starting_structure": "a calculated one from the Open Quantum Materials Database"}, "ground_state": {"method": "r²SCAN", "program": "dft", "energy_above_hull_meV_per_atom": 0, "magnetic_order": "antiferromagnetic", "kind_of_order_is_decided_in_this_method": false}, "notes_on_the_results": {"notes": ["In the calculated order, spins are parallel out to 6.70 Å, and opposed in all of the Ni–Ni pairs at 7.39 Å and in none at 7.72 Å. The real crystal's pattern can be another.", "Spin–orbit coupling is added to the collinear state by second variation. In r²SCAN the spin moments within atomic spheres are V ±0.06, Ni ±0.18 μB.", "The easiest direction comes out as a. Spins along b cost 0.0012 meV per magnetic atom more, and along c, the hardest, 0.0577. The barrier between the first two is K = 0.005 MJ/m³, to within about 0.043 from the k-points and how they are summed. K is too near its error, so which direction is easier isn't settled.", "In meV per magnetic atom, the energy along b less that along a is made of +0.0013 from spin–orbit coupling in second variation with smearing, −0.0009 from removing the smearing and +0.0008 from the dipolar fields between the atoms (without a sample's shape). Half the change in each element's spin–orbit energy is V +0.0000, Ni +0.0013, B +0.0000. That splits what two elements cause together equally between them, and would add up to the first part if second order were exact. The shares leave out what removing the smearing adds, so they are at best a rough guide to which element causes the anisotropy.", "Orbital moments are means over a site's atoms, projected on orthogonalised (Löwdin) atomic orbitals, in second variation, and positive where parallel to the atom's spin.", "The dipolar part is summed over the spin density of the run without spin–orbit coupling. It leaves out each atom's field on itself, taking an atom to be all the points that lie nearest to it.", "In its projected form, r²SCAN sees the spin density only along the direction that is being tested, so a tilt of the spins away from that direction has no exchange field.", "The finest k-mesh has 2,240 points. The directions' energies are summed on it by tetrahedra, which have no smearing but converge more slowly with the k-mesh. The density, the spin and orbital moments and the elements' shares have a Gaussian smearing of 0.1 eV. The PAW data and the cutoff, of 528 eV, are the defaults of the DFT code.", "The remaining notes are on the crystal's structure and ground state.", "The magnetic order is undecided, since the lowest states are too close to rank with confidence. DFT often gives a metal weak moments that the real one lacks, so this one's may not be real."]}, "run_times": {"this_property": ["r²SCAN single point (20 atoms, 280 k-points, spin-polarised): 49 s on 8 vCPUs (Intel Xeon).", "NumPy and SciPy, dipolar sum over the spin density: 13 s on 8 vCPUs (Intel Xeon).", "r²SCAN single point with force-theorem magnetic anisotropy, continued from the converged state (20 atoms, 280 k-points, 2,240-point k-mesh for the non-self-consistent bands, spin-polarised): 15 min on 8 vCPUs (Intel Xeon).", "Together these used 2.1 vCPU-hours."]}}